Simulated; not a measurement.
{"formula": "CoSbS", "space_group": "P2_13", "property": "surface energy and band edges", "of": {"face": "(1 1 0)", "terminations": ["2 Sb, with CoSbS at 1.03 Å beneath it as cut", "CoSbS, with Co at 0.14 Å beneath it as cut"]}, "method": {"name": "r²SCAN on a slab, with HSE06 for the band edges that are marked so", "program": "dft", "known_error": "In our tests on ten faces, ionisation energies were on average 0.4 eV off in HSE06 and 0.8 in r²SCAN, and up to 1.1 and 1.7 too low (MgO), and seven faces' affinities 0.3 and 0.4 eV off on average, and up to 0.9 and 1.2; the surface energy is untested."}, "notes": ["The slab has no spin, so any moment that Co would take up at the face is left out.", "The band edges given are the crystal's own.", "The surface stress is rough: in our test on one face of a metal, it went from 0.8 to 1.9 N/m with the mesh and the thickness.", "The cut breaks 10.4 Co–Sb (2.51 Å), 4.2 Co–S (2.34 Å) and 2.1 Sb–S (2.51 Å) bonds per nm², for the two new faces together.", "The slab's two sides differ, so its energy and stress are their means, and any pair of numbers is in the order of the terminations.", "The slab is bare and stoichiometric. A learned potential (PET-OMat) chose its cut and starting positions, from which r²SCAN relaxed it, with its middle held. A reconstruction may have been missed.", "The values leave out spin–orbit coupling.", "The remaining notes are on the crystal's structure and ground state.", "A real form can lie above another if it is made at high pressure or temperature. DFT can also misrank two forms, as r²SCAN puts rutile above anatase, and hcp Co above bcc."], "caution": "Some of these results are doubtful; see the notes after them.", "structure": {"cell": {"a": 5.832}, "sites": [["Co", "4a", 0.017, 0.017, 0.017], ["Sb", "4a", 0.3734, 0.3734, 0.3734], ["S", "4a", 0.6216, 0.6216, 0.6216]], "relaxed_in": "r²SCAN", "starting_structure": "a calculated one from the Materials Project", "slab": {"atoms": 60, "thickness_A": 20.6, "surface_cell": {"a": 5.83, "b": 8.25, "gamma": 90.0}}}, "values": {"mean_surface_energy_J_per_m2": 1.19, "ionisation_energy_eV": [4.9, 5.46], "electron_affinity_eV": [4.1, 4.65], "ionisation_energy_hse06_eV": [4.99, 5.97], "electron_affinity_hse06_eV": [3.58, 4.57], "work_function_eV": [4.56, 5.11], "mean_tensile_surface_stress_averaged_over_directions_N_per_m": 1.0, "outer_atoms_move_out_from_slab_middle_A": [{"Sb": 0.13}, {"Co": -1.02, "Sb": 0.17, "S": -0.3}]}, "ground_state": {"method": "r²SCAN", "program": "dft", "energy_above_hull_meV_per_atom": 21, "magnetic_order": "none"}, "notes_on_the_results": {"notes": ["Relaxing forms new Co–Sb bonds of 2.39 Å in place of severed ones.", "It moves Co atoms by up to 1.4 Å, so the values are of a face that has rearranged, and may no longer end as it was cut.", "The slab has no gap, because its faces have states of their own or charge passes between them. Moments or a larger reconstruction could open a gap and lower the energy.", "The band edges in HSE06 rest on its gap for the crystal, of 1.40 eV. If this gap lies between the filled and the empty d levels of Co, HSE06 may overstate it, since in pyrite it sets such levels over 1 eV farther apart than GW does (Zhang and Jiang, 2021, Front. Chem. 9, 747972).", "HSE06 was run on a mesh that is coarse for a slab with no gap, so its band edges are less sure.", "Another cut of this face gives 1.26 J/m².", "The remaining notes are on the crystal's structure and ground state.", "The crystal lies 21 meV per atom above another structure of this formula, a measured one (COD 9004094) in space group Pbca.", "Without spin–orbit coupling, a narrow gap in r²SCAN of a compound of Sb, Te, Hg or Tl can be too wide as well as too narrow."]}, "run_times": {"this_property": ["The learned potential PET-OMat, first guess at the structure, which DFT may not use (12 atoms): 12 s on 4 vCPUs (AMD EPYC).", "The learned potential PET-OMat, screening and relaxations of candidate slabs, 3 runs (at most 128 atoms): from 76 s (1 face) to 3.2 min (7 faces) on 16 vCPUs (AMD EPYC), summing to 5.8 min.", "r²SCAN relaxation in a fixed cell, 3 runs (cell with vacuum): from 58 s (24 atoms, 16 k-points, 5 steps) to 5.9 min (48 atoms, 8 k-points, 18 steps) on 4 vCPUs, summing to 9.8 min.", "r²SCAN relaxation in a fixed cell (36 atoms, 35 k-points, cell with vacuum, 5 steps): 3.5 min on 16 vCPUs (Intel Xeon).", "r²SCAN single point, 5 runs: from 22 s (12 atoms, 150 k-points) to 2.9 min (24 atoms, 25 k-points, cell with vacuum) on 4 vCPUs, summing to 8.3 min.", "r²SCAN single point (36 atoms, 70 k-points, cell with vacuum): 88 s on 16 vCPUs (AMD EPYC).", "r²SCAN relaxation in a fixed cell, 6 runs (cell with vacuum): from 26 s (36 atoms, 16 k-points, 4 steps) to 3.3 min (60 atoms, 35 k-points, 7 steps) on 16 vCPUs (AMD EPYC), summing to 8.9 min.", "r²SCAN single point, 10 runs (cell with vacuum): from 15 s (36 atoms, 12 k-points) to 3.5 min (60 atoms, 70 k-points) on 16 vCPUs (AMD EPYC), summing to 13 min.", "r²SCAN single point, 2 runs: 16 s (12 atoms, 180 k-points) and 17 s (24 atoms, 9 k-points, cell with vacuum) on 4 vCPUs (AMD EPYC).", "r²SCAN single point with band energies, 3 runs (cell with vacuum): from 52 s (36 atoms, 25 k-points, bands at 28 k-points) to 3.4 min (60 atoms, 70 k-points, bands at 22 k-points) on 16 vCPUs (AMD EPYC), summing to 6.5 min.", "r²SCAN single point with band energies (12 atoms, 5×5×5 k-mesh, bands at 1 k-point): 5 s on 4 vCPUs (AMD EPYC).", "HSE06 single point with band energies (12 atoms, 5×5×5 k-mesh, bands at 5 k-points): 44 s on 16 vCPUs (AMD EPYC).", "HSE06 single point, 4 runs (cell with vacuum): from 57 s (24 atoms, 9 k-points) to 2.9 min (48 atoms, 6 k-points) on 16 vCPUs (AMD EPYC), summing to 9.0 min.", "Together these used 14 vCPU-hours.", "These runs were for 4 cuts of its faces together."]}}